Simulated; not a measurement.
{"formula": "Sc3NiIn", "space_group": "P6_3/mmc", "property": "orbital make-up of the electronic states", "method": {"name": "r²SCAN, with Löwdin's projections of the states", "program": "our DFT code", "known_error": "In our tests on 61 crystals, our DFT code and VASP agreed within 0.05 eV on a centre and 1 point on a share nine times in ten, but another choice of orbitals often changes a share by 10 to 60% of itself, and typically moves a centre by 0.1 eV, or by 0.3 for an early metal's d and 0.7 for a metal's p."}, "notes": ["Our DFT code projects the states on free atoms' orbitals, made orthogonal by Löwdin's method, and our own script averages over energy, so counts and shares are approximate.", "A shell's centre is the mean energy of the middle 80% of its filled states, over all its element's atoms, and its marks are the means around their 10% and 90% points. Its count includes its share of the bonds, so a formally empty shell has one too.", "Energies are from the Fermi level, and states are counted down to −12 eV, or −17 for Sc 3d, In 5s and In 5p. A shell may have gaps between its marks, so its centre is a mean and needn't be a level. Weight in a distant band can pull a mark far out, and the centre too.", "Densities of states are of both spins, and are converged to about 5%, except beside narrow peaks and in dips. Those at the Fermi level are averaged over about 0.1 eV, so beside a steep edge they take in its tail.", "The rest of the states lies in shells that aren't named, such as most elements' outer s, or in no orbital, as between the atoms. Most metals' empty p shells aren't projected on, so their neighbours' counts and shares take in part of that weight.", "The d shell of Sc is wide enough to take in part of the neighbours' states, so its weight in the filled states and at the Fermi level can be too high.", "These states are calculated without spin–orbit coupling, which would split In 5p."], "values": {"filled_shells": {"Sc 3d": {"electrons_per_atom": 1.8, "centre_eV": -1.67, "lower_mark_eV": -4.0, "upper_mark_eV": -0.3}, "Ni 3d": {"electrons_per_atom": 8.8, "centre_eV": -2.77, "lower_mark_eV": -3.5, "upper_mark_eV": -1.7}, "In 5s": {"electrons_per_atom": 1.3, "centre_eV": -5.7, "lower_mark_eV": -6.7, "upper_mark_eV": -3.4}, "In 5p": {"electrons_per_atom": 2.9, "centre_eV": -1.82, "lower_mark_eV": -3.7, "upper_mark_eV": -0.6}}, "states_at_the_fermi_level_per_eV_per_atom": 0.5, "mean_states_per_eV_per_atom_in_ranges_from_the_fermi_level": {"−1.5 to 0 eV": 0.71, "−0.3 to 0 eV": 0.67, "0 to 0.3 eV": 1.0, "0 to 1.5 eV": 1.08}, "shares_at_the_fermi_level_percent": {"Sc 3d": 70, "In 5p": 10, "Ni 3d": 7, "In 5s": 1, "the rest": 13}, "states_at_the_fermi_level_per_eV_per_atom_of_its_element": {"Sc 3d": 0.58, "Ni 3d": 0.17, "In 5s": 0.016, "In 5p": 0.24}}, "structure": {"cell": {"a": 7.032, "c": 4.959}, "sites": [["Sc", "6h", 0.8192, 0.6384, 0.25], ["Ni", "2a", 0, 0, 0], ["In", "2c", "1/3", "2/3", 0.25]], "relaxed_in": "r²SCAN", "starting_structure": "a calculated one from the Alexandria database"}, "ground_state": {"method": "r²SCAN", "program": "our DFT code", "energy_above_hull_meV_per_atom": 89, "magnetic_order": "none"}, "notes_on_the_results": {"notes": ["Within 1.5 eV of the Fermi level the density of states, per eV and atom and averaged over about 0.1 eV, is highest (2.07) at +1.45 eV. Within 1.5 eV of the Fermi level it is lowest (0.44) at −0.60 eV."]}, "run_times": {"this_property": ["Our DFT code, r²SCAN single point with density of states (10 atoms, 252 k-points, 1,573-point k-mesh for the density of states): 11 s on 16 vCPUs (AMD EPYC)."]}}